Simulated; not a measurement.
{"formula": "Li7Ba2", "space_group": "R-3m", "property": "Bader charges", "method": {"name": "r²SCAN, with Bader's analysis of the density", "program": "our DFT code", "known_error": "In our tests on over 100 crystals, our DFT code's and VASP's mean charges of an element differed by 0.01 e in the median, and by about 0.3 e at most, in perchlorates, where our DFT code's match a calculation with all the electrons."}, "notes": ["Sites are numbered by element in the order of the structure's list, and are given only where an element's atoms differ by 0.05 e or more.", "A Bader charge is not an oxidation state: in a salt it's usually smaller, and in an alloy it also counts how the atoms share the space.", "Our own script averages the atoms' charges, and gives any maximum of the density on a bond between two like atoms of a non-metal or metalloid to those atoms.", "Electrons between the atoms, as in an electride, count as an atom's unless the density has a maximum there."], "structure": {"cell": {"a": 6.606, "c": 45.224}, "sites": [["Li", "3a", 0, 0, 0], ["Li", "6c", 0, 0, 0.1137], ["Li", "6c", 0, 0, 0.2211], ["Li", "9d", 0.5, 0, 0.5], ["Li", "18h", 0.164, 0.836, 0.9404], ["Ba", "6c", 0, 0, 0.3499], ["Ba", "6c", 0, 0, 0.448]], "relaxed_in": "r²SCAN", "starting_structure": "a calculated one from the Alexandria database"}, "values": {"mean_charges_e": {"Li": 0.82, "Ba": 0.69}, "charges_of_unlike_sites_e": {"Ba1": 0.46, "Ba2": 0.92}, "mean_basin_volumes_Å3": {"Li": 5.5, "Ba": 45.3}, "electrons_outside_the_atoms_per_formula_unit": 7.12}, "ground_state": {"method": "r²SCAN", "program": "our DFT code", "energy_above_hull_meV_per_atom": 11, "magnetic_order": "none"}, "notes_on_the_results": {"notes": ["The density has maxima away from the nuclei, whose 7.12 electrons per formula unit belong to no atom.", "The basins leave out 55% of the cell, where the density is under 0.001 electrons per bohr³ or belongs to no atom."]}, "run_times": {"this_property": ["Our DFT code, r²SCAN single point with Bader charges (18 atoms, 200 k-points): 16 s on 16 vCPUs (Intel Xeon)."]}}